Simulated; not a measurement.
{"formula": "Y11Co4In9", "space_group": "Cmmm", "property": "relaxed structure and formation energy", "method": {"name": "r²SCAN", "program": "dft", "known_error": "On magnetic metals in our tests, it missed measured formation enthalpies by 0.08 eV per atom and volumes by 2% on average. Its competing phases and elements may have used any of our builds. Put on one zero, their energies agreed within 0.13 meV per atom in nine of ten, but about one magnetic run in fifty ended in another state."}, "notes": ["A learned potential took the relaxation's first steps, and DFT finished it. No distortion of lower symmetry was looked for, except any that an order of spins or orbitals brings, so the crystal may be unstable against one.", "The hull is built from a list of measured and predicted phases of these elements, in the same method. Most of those were relaxed by a learned potential and then loosely by DFT, which in a few left the potential's cell as it was.", "In our tests the cohesive energies of 22 transition metals missed by 0.4 eV per atom on average, and a compound carries its elements' errors in proportion.", "The states at the Fermi level are averaged over about 0.1 eV.", "A label such as Y1 counts that element's sites, in the structure's order.", "The formation energy is relative to hcp Y (ferromagnetic in r²SCAN, unlike the real metal; the moments lower that metal by about 40 meV per Y atom), ferromagnetic fcc Co (lower in r²SCAN than its usual form) and tetragonal In.", "Our list of phases has no other structure of this formula, so none was compared.", "r²SCAN puts the magnetic metals Cr, Fe and Co too low in energy beside many of their compounds, so one that has been made can seem unstable, most of all where that element is among its competing phases. In our tests, the formation energies of CoSb, Co₂P, Zr₂Co, HfCo₂, FeGe, FeSi and Cr₃Si lay about 0.1 to 0.2 eV per atom above measured ones, but those of Pt's alloys with Cr or Fe (CrPt₃, FePt, FePt₃ and Fe₃Pt) lay about as far below.", "r²SCAN can give a metal moments that are too large, or that the real one lacks, and can choose the wrong order."], "caution": "Some of these results are doubtful; see the notes after them.", "structure": {"cell": {"a": 14.357, "b": 21.543, "c": 3.713}, "sites": [["Y", "2a", 0, 0, 0], ["Y", "4g", 0.3051, 0, 0], ["Y", "4i", 0, 0.1614, 0], ["Y", "4i", 0, 0.3688, 0], ["Y", "8p", 0.2496, 0.1676, 0], ["Co", "8q", 0.1443, 0.4037, 0.5], ["In", "2c", 0.5, 0, 0.5], ["In", "8q", 0.107, 0.2617, 0.5], ["In", "8q", 0.1464, 0.0719, 0.5]], "relaxed_in": "r²SCAN", "before_relaxation": {"source": "a calculated one from the Alexandria database", "space_group": "Cmmm", "cell": {"a": 14.436, "b": 21.611, "c": 3.658}, "sites": [["Y", "2a", 0, 0, 0], ["Y", "4g", 0.3136, 0, 0], ["Y", "4i", 0, 0.1621, 0], ["Y", "4i", 0, 0.3751, 0], ["Y", "8p", 0.2498, 0.1676, 0], ["Co", "8q", 0.1518, 0.3988, 0.5], ["In", "2c", 0.5, 0, 0.5], ["In", "8q", 0.105, 0.2645, 0.5], ["In", "8q", 0.1497, 0.0708, 0.5]]}}, "values": {"formation_energy_eV_per_atom": -0.497, "energy_above_hull_meV_per_atom": 12, "cohesive_energy_eV_per_atom": 4.07, "band_gap_eV": 0.0, "states_at_fermi_level_per_eV_per_atom": 0.49, "unenhanced_sommerfeld_coefficient_mJ_per_K2_per_mol_of_atoms": 1.16, "density_g_per_cm3": 6.5, "volume_Å3_per_atom": 23.92, "magnetic_order": "ferromagnetic", "kind_of_order_is_decided_in_this_method": false, "net_moment_μB_per_formula_unit": 3.59, "dimensions_of_bonding": 3, "is_polar": false, "nearest_neighbours_Å": {"Y–Co": 2.85, "Co–In": 2.93, "Y–In": 3.15}, "neighbours": {"Y1": "8 In at 3.20 Å and 4 Y (2 at 3.48 and 2 at 3.71 Å) [cuboctahedron]", "Y2 and Y4": "4 Co at 2.88 Å, 6 In at 3.32 to 3.38 Å and 4 Y at 3.68 to 3.71 Å", "Y3": "8 In (4 at 3.24 and 4 at 3.40 Å) and 5 Y (1 at 3.48, 2 at 3.59 and 2 at 3.71 Å)", "Y5": "2 Co at 2.85 Å (81° apart), 6 In (2 at 3.15, 2 at 3.16 and 2 at 3.43 Å) and 6 Y at 3.55 to 3.71 Å", "Co": "6 Y (2 at 2.85 and 4 at 2.88 Å) and 3 In (1 at 2.93, 1 at 3.05 and 1 at 3.10 Å)", "In1": "4 Co at 2.93 Å, 8 Y (4 at 3.36 and 4 at 3.38 Å) and 2 In at 3.71 Å", "In2 and In3": "3 In (1 at 3.07 to 3.10 and 2 at 3.71 Å), 1 Co at 3.05 to 3.10 Å and 8 Y at 3.15 to 3.43 Å"}, "shortest_distances_of_other_pairs_Å": {"Co–Co": 3.71}, "lowest_mixture_of_other_formulas": [{"formula": "YIn", "space_group": "Cmcm", "share_of_atoms": 0.477, "formation_energy_eV_per_atom": -0.621, "structure_is_by_analogy": true}, {"formula": "Y3In2", "space_group": "I4/mcm", "share_of_atoms": 0.341, "formation_energy_eV_per_atom": -0.592, "structure_is_by_analogy": true}, {"formula": "YCo11", "space_group": "I4_1/amd", "share_of_atoms": 0.182, "formation_energy_eV_per_atom": -0.06, "structure_is_from": "our own calculations"}], "energy_above_that_mixture_meV_per_atom": 12}, "notes_on_the_results": {"notes": ["The YIn in the mixture lies 17 meV per atom below a measured form, which is in space group Pm-3m (COD 1539397).", "The magnetic order is undecided, since the lowest states are too close to rank with confidence."]}, "run_times": {"relaxation_and_ground_state": ["The learned potential PET-OMat, first guess at the structure, which DFT may not use (24 atoms): 7 s on 4 vCPUs (Intel Xeon).", "r²SCAN single point (24 atoms, 20 k-points, spin-polarised): 31 s on 4 vCPUs (AMD EPYC).", "r²SCAN single point, 26 runs: from 17 s (24 atoms, 99 k-points, light settings) to 5.8 min (48 atoms, 88 k-points, spin-polarised) on 16 vCPUs, summing to 32 min.", "r²SCAN relaxation (24 atoms, 90 k-points, spin-polarised, 12 steps): 2.3 min on 16 vCPUs (AMD EPYC).", "r²SCAN single point with band energies (24 atoms, 176 k-points, bands at 100 k-points, spin-polarised): 2.2 min on 16 vCPUs (AMD EPYC).", "Together these used 9.9 vCPU-hours."]}}